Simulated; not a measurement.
{"formula": "AgGaO2", "space_group": "R-3m", "property": "the elastic constants, and the bulk, shear and Young's moduli", "method": {"name": "small strains, starting from the crystal as relaxed in MS2", "program": "VASP 6.6.1", "run_in": "MS2", "as_run": ["VASP strained the relaxed crystal, in MS2."], "in_general": "The cell is strained slightly along each independent direction, its atoms are relaxed, and the elastic constants are read from the stresses, in the ground state's own method and magnetic order. The moduli are Hill's means for a dense polycrystal at 0 K. They say how a perfect crystal gives at first, and nothing of when it yields or breaks. Our DFT code, VASP or ABINIT gives the forces and stresses, and our own scripts fit the constants to them. Outside our DFT code they also relax the atoms, and they correct VASP's stress for its cutoff."}, "notes": ["VASP strained the relaxed crystal, in MS2."], "caution": "Some of these results are doubtful; see the notes after them.", "values": {"bulk_modulus_in_GPa": 156, "shear_modulus_in_GPa": 49, "Young's_modulus_in_GPa": 134}, "structure": {"cell": {"a": 2.983, "c": 18.619}, "sites": [["Ag", "3a", 0, 0, 0], ["Ga", "3b", 0, 0, 0.5], ["O", "6c", 0, 0, 0.1126]], "relaxed_in": "MS2", "starting_structure": "a calculated one from the Open Quantum Materials Database"}, "notes_on_the_results": {"notes": ["Elastic constants in GPa (atoms relaxed under strains of about 1%, x along a and y in the plane of a and b): C₁₁ = 249, C₁₂ = 88.7, C₁₃ = 81.3, C₃₃ = 434, C₄₄ = 15.6, C₁₄ = 3.5.", "A polycrystal, by Hill's mean: bulk modulus 156 GPa, shear modulus 49.3 GPa, Young's modulus 134 GPa, Poisson's ratio 0.36. The crystal is so anisotropic that the mean is only a rough guide, since Reuss's and Voigt's bounds put the shear modulus between 30.9 and 67.7 GPa."]}, "run_times": {"this_calculation": ["The learned potential PET-OMat, finite-difference Hessian to precondition DFT's relaxation, 4 runs (4 atoms): 8 to 9 s each on 4 vCPUs (AMD EPYC), summing to 34 s.", "VASP, MS2 relaxation in a fixed cell for the elastic constants, 4 runs (4 atoms, 1,323 k-points): from 5.3 min (2 steps) to 5.9 min (3 steps) on 16 vCPUs, summing to 22 min.", "Together these used 6.0 vCPU-hours."]}}